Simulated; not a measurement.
{"formula": "LaZn", "space_group": "Pnma", "property": "orbital make-up of the electronic states", "method": {"name": "r²SCAN, with Löwdin's projections of the states", "program": "our DFT code", "known_error": "In our tests on 61 crystals, our DFT code and VASP agreed within 0.05 eV on a centre and 1 point on a share nine times in ten, but another choice of orbitals often changes a share by 10 to 60% of itself, and typically moves a centre by 0.1 eV, or by 0.3 for an early metal's d and 0.7 for a metal's p."}, "notes": ["Our DFT code projects the states on free atoms' orbitals, made orthogonal by Löwdin's method, and our own script averages over energy, so counts and shares are approximate.", "A shell's centre is the mean energy of the middle 80% of its filled states, over all its element's atoms, and its marks are the means around their 10% and 90% points. Its count includes its share of the bonds, so a formally empty shell has one too.", "In our tests against measurement (in arXiv:1505.05245 and arXiv:2007.11150), r²SCAN put the d states of Zn and Cd 1.6 to 3.2 eV too high.", "Energies are from the Fermi level, and states are counted down to −12 eV, or −17 for La 5d and Zn 3d. A shell may have gaps between its marks, so its centre is a mean and needn't be a level. Weight in a distant band can pull a mark far out, and the centre too.", "Densities of states are of both spins, and are converged to about 5%, except beside narrow peaks and in dips. Those at the Fermi level are averaged over about 0.1 eV, so beside a steep edge they take in its tail.", "The rest of the states lies in shells that aren't named, such as most elements' outer s, or in no orbital, as between the atoms. Most metals' empty p shells aren't projected on, so their neighbours' counts and shares take in part of that weight.", "The d shell of La is wide enough to take in part of the neighbours' states, so its weight in the filled states and at the Fermi level can be too high.", "The f shell of La is empty in the free atom, so its count is mixed in from other states, and its weight in the filled states and at the Fermi level depends much on the projection."], "structure": {"cell": {"a": 8.82, "b": 4.474, "c": 5.505}, "sites": [["La", "4c", 0.1765, 0.25, 0.0696], ["Zn", "4c", 0.0209, 0.25, 0.5857]], "relaxed_in": "r²SCAN", "starting_structure": "a calculated one from the Alexandria database"}, "values": {"filled_shells": {"La 5d": {"electrons_per_atom": 2.5, "centre_eV": -1.31, "lower_mark_eV": -4.4, "upper_mark_eV": -0.3}, "La 4f": {"electrons_per_atom": 0.1, "centre_eV": -0.93, "lower_mark_eV": -4.2, "upper_mark_eV": -0.2}, "Zn 3d": {"electrons_per_atom": 9.9, "centre_eV": -7.31, "lower_mark_eV": -7.8, "upper_mark_eV": -6.9}}, "states_at_the_fermi_level_per_eV_per_atom": 0.65, "mean_states_per_eV_per_atom_in_ranges_from_the_fermi_level": {"−1.5 to 0 eV": 0.86, "−0.3 to 0 eV": 0.67, "0 to 0.3 eV": 0.74, "0 to 1.5 eV": 1.09}, "shares_at_the_fermi_level_percent": {"La 5d": 66, "La 4f": 8, "Zn 3d": 1, "the rest": 25}, "states_at_the_fermi_level_per_eV_per_atom_of_its_element": {"La 5d": 0.86, "La 4f": 0.1, "Zn 3d": 0.009}}, "ground_state": {"method": "r²SCAN", "program": "our DFT code", "energy_above_hull_meV_per_atom": 31, "magnetic_order": "none"}, "notes_on_the_results": {"notes": ["Within 1.5 eV of the Fermi level the density of states, per eV and atom and averaged over about 0.1 eV, is highest (1.55) at +0.95 eV. Within 1.5 eV of the Fermi level it is lowest (0.62) at −0.05 eV.", "The remaining notes are on the crystal's structure and ground state.", "The crystal lies 31 meV per atom above another structure of this formula, a measured one (COD 9008827) in space group Pm-3m."]}, "run_times": {"this_property": ["Our DFT code, r²SCAN single point with density of states (8 atoms, 224 k-points, 1,440-point k-mesh for the density of states): 45 s on 16 vCPUs (Intel Xeon)."]}}